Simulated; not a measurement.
{"formula": "SrSnGeO5", "space_group": "C2/c", "property": "effective masses", "method": {"name": "r²SCAN without spin–orbit coupling or phonons, as the bare bands' conductivity masses, averaged over each edge's carriers at 300 K", "program": "The DFT code and BoltzTraP2 26.3.1", "known_error": "We have no test on bands as narrow as its holes', whose masses depend strongly on the functional, and whose real carriers often hop as small polarons, while in our tests the electrons' masses of 12 semiconductors were 8% off HSE06's."}, "notes": ["A carrier's mass is the harmonic mean over directions.", "The distance to the next band is the least at one k-point, among the states within 0.1 eV of the edge.", "Coordinates of k are in the reciprocal axes of the conventional cell.", "The remaining notes are on the crystal's structure and ground state.", "The gap in r²SCAN is typically 20 to 30% too narrow, by our tests."], "values": {"electron_mass_mₑ": 0.36, "electron_masses_by_direction_mₑ": {"at 12° from the normal to the bc plane": 0.38, "across that direction": 0.35}, "electron_density_of_states_mass_mₑ": 0.35, "effective_density_of_conduction_states_at_300_K_per_cm3": 5.2e+18, "conduction_bottom_at": "Γ", "distance_to_the_next_conduction_band_eV": 2.65, "hole_mass_mₑ": 3.4, "hole_masses_by_direction_mₑ": {"at 5° from [10−1]": 1.5, "along [101]": 5.3, "along b": 24}, "hole_density_of_states_mass_mₑ": 8.3, "effective_density_of_valence_states_at_300_K_per_cm3": 6e+20, "valence_top_at": "zone-boundary point k = (0.5, 0.5, 0)", "distance_to_the_next_valence_band_eV": 0.19}, "structure": {"cell": {"a": 6.917, "b": 9.322, "c": 7.32, "beta": 113.36}, "sites": [["Sr", "4e", 0, 0.3351, 0.25], ["Sn", "4a", 0, 0, 0], ["Ge", "4e", 0, 0.6856, 0.25], ["O", "4e", 0, 0.0766, 0.25], ["O", "8f", 0.1045, 0.2074, 0.6125], ["O", "8f", 0.1844, 0.4318, 0.9203]], "relaxed_in": "r²SCAN", "starting_structure": "a calculated one from the Alexandria database"}, "ground_state": {"method": "r²SCAN", "program": "dft", "energy_above_hull_meV_per_atom": 0, "magnetic_order": "none"}, "run_times": {"this_property": ["r²SCAN single point with band energies, 5 runs (16 atoms, 45 k-points): from 11 s (bands at 88 k-points) to 20 s (bands at 295 k-points) on 16 vCPUs (AMD EPYC), summing to 75 s.", "BoltzTraP2, band interpolation and Boltzmann transport (16 atoms, 4 bands, 555 irreducible k-points): 8 s on 4 vCPUs (Intel Xeon).", "Together these used 21 vCPU-minutes."]}}